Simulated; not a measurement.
{"formula": "Ca3MoN4", "space_group": "Pnma", "property": "refractive index and optical absorption", "method": {"name": "r²SCAN by independent particles, moved to HSE06's gap, without excitons, local fields, phonons or spin–orbit coupling", "program": "dft", "known_error": "In our tests on 54 crystals with direct gaps over 1.2 eV, it missed the refractive index measured below the gap by 3% on average, while Abbe numbers were about a quarter too high, and absorption near the edge was often only half the measured."}, "notes": ["The onsets share the error of HSE06's gap. In our tests on 150 semiconductors to which it gave 1 to 4 eV, HSE06 missed the measured gap by 0.3 eV on average, and was up to about 1 eV too narrow in ionic ones.", "Coordinates of k are in the reciprocal axes of the conventional cell.", "The remaining notes are on the crystal's structure and ground state.", "The gap in r²SCAN is typically 20 to 30% too narrow, by our tests."], "caution": "The crystal's structure or ground state is in some doubt; see the notes after the results.", "structure": {"cell": {"a": 6.286, "b": 7.887, "c": 9.272}, "sites": [["Ca", "4c", 0.1736, 0.25, -0.0681], ["Ca", "8d", 0.1374, 0.4774, 0.2062], ["Mo", "4c", 0.1485, 0.25, 0.4843], ["N", "4c", 0.0663, 0.25, 0.6828], ["N", "4c", 0.4124, 0.25, 0.1383], ["N", "8d", 0.1896, 0.5613, 0.9417]], "relaxed_in": "r²SCAN", "starting_structure": "a guess, made by putting other elements into a known structure and scaling its cell"}, "values": {"refractive_index_at_long_wavelengths": 2.46, "electronic_permittivity": 6.06, "refractive_index_at_589_nm": 2.6, "refractive_index_at_589_nm_by_polarisation": {"along a": 2.62, "along b": 2.57, "along c": 2.62}, "birefringence_at_long_wavelengths": 0.041, "birefringence_at_589_nm": 0.053, "abbe_number": 13, "onset_of_direct_absorption_at_1_per_μm_eV": 3.26, "onset_above_band_gap_eV": 0.33, "onset_of_direct_absorption_at_10_per_μm_eV": 3.61, "direct_absorption_at_589_nm_per_μm": 0, "efficiency_of_an_ideal_solar_cell_0.5_μm_thick_by_direct_absorption_percent": 2.4}, "ground_state": {"method": "r²SCAN", "program": "dft", "energy_above_hull_meV_per_atom": 68, "magnetic_order": "none"}, "notes_on_the_results": {"notes": ["Every transition is moved up by 0.71 eV, which makes the least direct gap 3.10 eV, as in HSE06. The band gap in HSE06 is 2.93 eV, and without phonons nothing is absorbed between the two.", "The transition across r²SCAN's least direct gap, at a point near k = (0.11, 0, 0), is weak: its Kane energy 2|p|²/m is 0.06 eV, as a mean over polarisations (0.00 along a, 0.17 along b and 0.00 along c). The first transition at that point whose mean Kane energy is 1 eV or more lies 0.26 eV higher.", "Some polarisation reaches 1 per μm at 3.20 eV, and at 3.49 eV all of them do, a spread of 0.30 eV. By axis, it is first reached at 3.49 eV along a, 3.20 eV along b and 3.25 eV along c.", "Up to 10 eV, the mean ε₂, smoothed by 0.1 eV, has peaks of 7.6 at 5.1 eV, 7.4 at 5.8 eV and 7.3 at 7.0 eV.", "Sunlight (AM1.5G) offers 2.3 mA/cm² above the band gap of 2.93 eV, of which a film 500 nm thick on a mirror, with no reflection at its front, absorbs 1.0 by direct transitions. With only the radiative loss of a perfect absorber with that gap, a film's efficiency would be 2.4%.", "The remaining notes are on the crystal's structure and ground state.", "The crystal's relaxation moved far from the starting structure.", "The crystal lies 68 meV per atom above another structure of this formula, one from OQMD in space group Pmn2_1."]}, "run_times": {"this_property": ["HSE06 single point with band energies (32 atoms, 24 k-points, bands at 5 k-points): 34 s on 16 vCPUs (AMD EPYC).", "r²SCAN single point with independent-particle optics (32 atoms, 54 k-points, 306 bands, k·p interpolation between the k-points): 3.8 min on 4 vCPUs (AMD EPYC).", "r²SCAN single point with independent-particle optics (32 atoms, 54 k-points, 1 k-point for the optics, 126 empty bands): 21 s on 16 vCPUs (AMD EPYC).", "Together these used 30 vCPU-minutes."]}}